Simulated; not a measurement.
{"formula": "CsMnP", "space_group": "P4/nmm", "property": "magnetic ordering temperature, exchange couplings and magnons", "method": {"name": "r²SCAN linear response, with a classical Monte Carlo", "program": "Our DFT code and UppASD 6.0.2"}, "notes": ["The spins are turned slightly, with all the electrons free to relax, and the energy is mapped on E = −Σ J e·e over pairs of unit vectors, so a positive J favours parallel spins.", "The Curie–Weiss temperature is much rougher than an ordering temperature, and can have the wrong sign where couplings compete.", "A coupling's neighbours are the number of such pairs that an atom of its first site has, on average.", "With the same couplings, quantum spins S would have mean-field and Curie–Weiss temperatures (S + 1)/S times as large as these classical ones.", "The remaining notes are on the crystal's structure and ground state.", "Without a U, the gap in r²SCAN+rVV10 of a compound with moments on an open d shell can be several times too narrow.", "r²SCAN+rVV10 can choose the wrong magnetic order, or give one to a crystal that really has none."], "caution": "Some of these results are doubtful; see the notes after them.", "structure": {"origin_choice": 2, "cell": {"a": 4.223, "c": 8.854}, "sites": [["Cs", "2c", 0.25, 0.25, 0.3483], ["Mn", "2a", 0.75, 0.25, 0], ["P", "2c", 0.25, 0.25, 0.8519]], "relaxed_in": "r²SCAN+rVV10", "starting_structure": "a calculated one from the Materials Project"}, "values": {"neel_temperature_K": 319, "mean_field_temperature_K": 1040, "curie_weiss_temperature_K": -2240, "model_keeps_the_order": true, "magnon_bandwidth_meV": null, "mean_spins_with_what_they_induce_μB": {"Mn": 4.54}, "chief_couplings": [{"pair": "Mn–Mn", "distance_Å": 2.99, "neighbours": 4, "spins": "opposed", "J_meV": -104.3}, {"pair": "Mn–Mn", "distance_Å": 4.22, "neighbours": 4, "spins": "parallel", "J_meV": -38.7}, {"pair": "Mn–Mn", "distance_Å": 5.97, "neighbours": 4, "spins": "parallel", "J_meV": 0.9}, {"pair": "Mn–Mn", "distance_Å": 8.85, "neighbours": 2, "spins": "half opposed", "J_meV": -0.8}]}, "measured": ["The measured magnetic order is antiferromagnetic, in a pattern that doubles the cell along c, by neutron diffraction (Schucht et al., Zeitschrift für anorganische und allgemeine Chemie, 1999).", "A real order can be non-collinear, or repeat over a longer distance than any of the few arrangements that are calculated."], "ground_state": {"method": "r²SCAN+rVV10", "program": "our DFT code", "energy_above_hull_meV_per_atom": 0, "magnetic_order": "antiferromagnetic"}, "repeats": [{"of": "the spins' linear response", "report": ["Where the record gives no value, any figure that this repeat has for it isn't a value either.", "Exchange couplings from the energies of collinear orders, by VASP with r²SCAN, with the relaxed crystal held. 15 runs were made, in cells of up to 24 atoms. The k-meshes have 16 to 64 points.", "They are fitted to E = −Σ J e·e over pairs of unit vectors, so a positive J favours parallel spins. There are 5 couplings, out to 8.9 Å, which take in those of longer bonds. Of those, 1 is too small to tell from none, and taken as none. The fit misses the energies by 1.3 meV per spin, over a range of 490. The spins are Mn 4.7 μB, by the orders' net moments.", "The chief couplings in meV, each with the first atom's number of such neighbours and how their spins lie: Mn–Mn −123.9 (4 at 2.99 Å, opposed), −32.7 (4 at 4.22 Å, parallel), +1.8 (8 at 6.68 Å, opposed), −2.1 (2 at 8.85 Å, half opposed).", "All of one atom's couplings add up to: Mn +350 meV. In such a sum each counts as positive where it favours this order. In the model, parallel spins lie 483 meV per spin above this order, with the structure held. A ground state's lead needn't agree, since there parallel spins relax a structure of their own.", "Cooled in UppASD, the model ends in another collinear order, 2.1 meV per spin below this order. That gain is 1.2% of the cooled state's energy. In that state the Mn–Mn pairs at 8.85 Å that are parallel in this order have a mean cosine of −1.00. The gain is under twice what the fit misses its own energies by, so it doesn't show which state is really lower.", "In a classical Monte Carlo (UppASD) the cooled state orders at 502 K, against 1370 K in mean field. Since that state isn't the ground state's order, neither figure counts as a value. The Curie–Weiss temperature is −2380 K for these classical spins, and would be (S + 1)/S times that for quantum spins S with the same magnons."], "run_times": {"this_calculation": ["UppASD, classical Heisenberg Monte Carlo temperature scan with the model's ground state (8 spins and 72 couplings per cell, supercells of some thousands of spins): 73 s on 16 vCPUs (AMD EPYC)."]}}], "notes_on_the_results": {"notes": ["In this calculation it is an insulator.", "All of one atom's couplings add up to: Mn +269 meV. In such a sum each counts as positive where it favours this order. The model fades them out between 7 and 14 Å, and each sum is of the faded ones, though the chief couplings are given whole. In the model, parallel spins lie 423 meV per spin above this order, with the structure held.", "Cooled in UppASD, the model ends in another collinear order, 0.45 meV per spin below this order. That gain is only 0.3% of the cooled state's energy. In that state the Mn–Mn pairs at 8.85 Å that are parallel in this order have a mean cosine of −1.00, and the Mn–Mn pairs at 9.34 Å that are opposed in this order have a mean cosine of +1.00. It differs only in how its layers are stacked, so it counts as the same.", "In one direction its order has next to no stiffness, since its layers or chains are hardly coupled or since couplings cancel, and a lone layer or chain of such spins never quite orders. So the Monte Carlo's figure is only an estimate: the temperature at which the order spreads across the finite sample that was simulated, or across one of its layers. Whether and where the real crystal orders would depend on its anisotropy and on quantum fluctuations, which are left out. Couplings that oppose this order cancel 37% of those that favour it. The Monte Carlo's figure is sensitive to errors in that share.", "Since this order isn't stable in the model, it has no magnons.", "The response is on a k-mesh of 64 points, with a smearing of 0.05 eV.", "For Cr, Mn, Fe and Ni, r²SCAN's couplings are usually too strong (judging by Alaei et al., arXiv:2504.15764). Classical spins order too low, which partly hides that in the temperature.", "The remaining notes are on the crystal's structure and ground state.", "The crystal's relaxation moved far from the starting structure."]}, "run_times": {"this_property": ["Our DFT code, r²SCAN single point (24 atoms, 49 k-points, spin-polarised, light settings): 6 s on 16 vCPUs (Intel Xeon).", "Our DFT code, r²SCAN single point with exchange couplings (24 atoms, 64 k-points, spin-polarised): 14 min on 16 vCPUs (Intel Xeon).", "UppASD, classical Heisenberg Monte Carlo temperature scan with the model's ground state (8 spins and 632 couplings per cell, supercells of some thousands of spins): 9.8 min on 2 vCPUs (AMD EPYC).", "Together these used 4.0 vCPU-hours."]}}